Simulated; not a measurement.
{"formula": "La2Pd2Cu3", "space_group": "C2/m", "property": "orbital make-up of the electronic states", "method": {"name": "r²SCAN, with Löwdin's projections of the states", "program": "our DFT code", "known_error": "In our tests on 61 crystals, our DFT code and VASP agreed within 0.05 eV on a centre and 1 point on a share nine times in ten, but another choice of orbitals often changes a share by 10 to 60% of itself, and typically moves a centre by 0.1 eV, or by 0.3 for an early metal's d and 0.7 for a metal's p."}, "notes": ["Our DFT code projects the states on free atoms' orbitals, made orthogonal by Löwdin's method, and our own script averages over energy, so counts and shares are approximate.", "A shell's centre is the mean energy of the middle 80% of its filled states, over all its element's atoms, and its marks are the means around their 10% and 90% points. Its count includes its share of the bonds, so a formally empty shell has one too.", "Energies are from the Fermi level, and states are counted down to −12 eV, or −17 for La 5d. A shell may have gaps between its marks, so its centre is a mean and needn't be a level. Weight in a distant band can pull a mark far out, and the centre too.", "Densities of states are of both spins, and are converged to about 5%, except beside narrow peaks and in dips. Those at the Fermi level are averaged over about 0.1 eV, so beside a steep edge they take in its tail.", "The rest of the states lies in shells that aren't named, such as most elements' outer s, or in no orbital, as between the atoms. Most metals' empty p shells aren't projected on, so their neighbours' counts and shares take in part of that weight.", "The d shell of La is wide enough to take in part of the neighbours' states, so its weight in the filled states and at the Fermi level can be too high.", "The f shell of La is empty in the free atom, so its count is mixed in from other states, and its weight in the filled states and at the Fermi level depends much on the projection."], "values": {"filled_shells": {"La 5d": {"electrons_per_atom": 2.2, "centre_eV": -2.42, "lower_mark_eV": -4.7, "upper_mark_eV": -0.3}, "La 4f": {"electrons_per_atom": 0.2, "centre_eV": -2.28, "lower_mark_eV": -4.1, "upper_mark_eV": -0.3}, "Pd 4d": {"electrons_per_atom": 9.3, "centre_eV": -3.24, "lower_mark_eV": -4.5, "upper_mark_eV": -1.9}, "Cu 3d": {"electrons_per_atom": 9.7, "centre_eV": -3.04, "lower_mark_eV": -4.1, "upper_mark_eV": -2.0}}, "states_at_the_fermi_level_per_eV_per_atom": 0.44, "mean_states_per_eV_per_atom_in_ranges_from_the_fermi_level": {"−1.5 to 0 eV": 0.43, "−0.3 to 0 eV": 0.42, "0 to 0.3 eV": 0.51, "0 to 1.5 eV": 0.77}, "shares_at_the_fermi_level_percent": {"La 5d": 47, "Cu 3d": 8, "Pd 4d": 8, "La 4f": 4, "the rest": 33}, "states_at_the_fermi_level_per_eV_per_atom_of_its_element": {"La 5d": 0.72, "La 4f": 0.069, "Pd 4d": 0.12, "Cu 3d": 0.081}}, "structure": {"cell": {"a": 10.287, "b": 4.314, "c": 6.574, "beta": 104.93}, "sites": [["La", "4i", 0.3364, 0, 0.2723], ["Pd", "4i", 0.3859, 0, 0.809], ["Cu", "2a", 0, 0, 0], ["Cu", "4i", 0.0674, 0, 0.3791]], "relaxed_in": "r²SCAN", "starting_structure": "a calculated one from the Alexandria database"}, "ground_state": {"method": "r²SCAN", "program": "our DFT code", "energy_above_hull_meV_per_atom": 52, "magnetic_order": "none"}, "notes_on_the_results": {"notes": ["Within 1.5 eV of the Fermi level the density of states, per eV and atom and averaged over about 0.1 eV, is highest (1.06) at the upper end of that range. Within 1.5 eV of the Fermi level it is lowest (0.25) at −1.10 eV."]}, "run_times": {"this_property": ["Our DFT code, r²SCAN single point with density of states (7 atoms, 486 k-points, 3,179-point k-mesh for the density of states): 42 s on 16 vCPUs (AMD EPYC)."]}}